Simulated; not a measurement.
{"formula": "SrCaMnGaO5", "space_group": "C2", "property": "phonon spectrum", "method": {"name": "harmonic phonons by finite displacements in r²SCAN+U", "program": "The DFT code for the forces and phonopy 4.13 for the interpolation, with our own scripts for the force constants and sums", "known_error": "In our tests of r²SCAN on magnetic insulators, mostly with a U, the highest optical frequency at Γ, without any longitudinal shift, was typically 1% from the measured one and at worst 35% (17 crystals), and the entropy, which lacks the spins' part, up to 22% too low (4)."}, "notes": ["The force constants are from frozen waves at 6 distinct wavevectors, on a superlattice that is at least 10 Å across.", "The LO–TO splitting is from Born charges and ε∞ found by perturbation theory with PBEsol+U, on the crystal as relaxed in PBEsol+U, with a U of 3.9 eV on Mn, so the longitudinal modes and the highest frequency are less sure than the rest.", "The sums over the modes are given whether or not the crystal survives to each temperature, and leave out anharmonicity, thermal expansion and the spins' part.", "The forces are those of its calculated ferrimagnetic order at 0 K.", "An instability between the calculated wavevectors could be missed, as could a weak one to a uniform strain.", "The Debye temperature is that of a Debye spectrum with the same mean frequency, and can lie far from the usual one, which rests on the sound waves.", "The dispersion's lines are in the reciprocal axes of the conventional cell, and run from Γ up to the wave that doubles the primitive cell. A point with * is interpolated, which is least sure for the lowest branches, and can make a real mode imaginary. At ζ = 0 the longitudinal modes have their shift for that direction.", "Wavevectors q are in the reciprocal axes of the conventional cell.", "The remaining notes are on the crystal's structure and ground state.", "In our tests on oxides, the gap in r²SCAN with a U missed measured ones by 0.5 eV on average, and was about as often too wide as too narrow.", "r²SCAN+U can choose the wrong magnetic order, or give one to a crystal that really has none."], "caution": "The crystal's structure or ground state is in some doubt; see the notes after the results.", "structure": {"cell": {"a": 16.668, "b": 5.318, "c": 5.486, "beta": 108.98}, "sites": [["Sr", "4c", 0.1153, 0, 0.0989], ["Ca", "4c", 0.1075, 0.5091, 0.6303], ["Mn", "2a", 0, 0.497, 0], ["Mn", "2b", 0, 0.9973, 0.5], ["Ga", "4c", 0.2498, 0.0369, 0.6825], ["O", "4c", 0.0076, 0.2517, 0.2631], ["O", "4c", 0.0076, 0.7443, 0.258], ["O", "4c", 0.1441, 0.9514, 0.6841], ["O", "4c", 0.1464, 0.4844, 0.076], ["O", "4c", 0.2398, 0.3871, 0.6173]], "relaxed_in": "r²SCAN+U (U = 1.7 eV on Mn)", "starting_structure": "a calculated one from the Materials Project"}, "values": {"has_imaginary_modes": false, "highest_frequency_cm-1": 772, "optical_frequencies_at_gamma_cm-1": [116, 118, 130, 136, 138, 149, 155, 161, 168, 169, 171, 180, 180, 186, 205, 206, 215, 221, 229, 243, 247, 258, 267, 272, 275, 283, 286, 289, 293, 340, 341, 348, 352, 357, 380, 406, 406, 423, 438, 464, 478, 482, 576, 582, 598, 598, 634, 663, 679, 691, 770], "frequencies_at_zone_boundary_cm-1": {"q = (0, 0, 1/2)": [60, 82, 99, 100, 106, 118, 126, 138, 144, 153, 163, 170, 177, 178, 189, 194, 195, 206, 208, 216, 217, 230, 246, 253, 268, 278, 278, 281, 297, 300, 308, 310, 315, 339, 342, 355, 355, 379, 397, 408, 428, 465, 476, 492, 520, 537, 592, 599, 641, 651, 672, 699, 764, 767], "q = (1, 0, 1/2)": [67, 81, 88, 89, 113, 123, 132, 140, 140, 146, 152, 170, 172, 182, 185, 196, 197, 207, 217, 222, 224, 239, 240, 257, 261, 263, 285, 288, 291, 297, 304, 308, 318, 342, 345, 353, 358, 371, 389, 429, 435, 456, 460, 500, 520, 537, 593, 599, 640, 652, 673, 699, 763, 766], "q = (1, 0, 0)": [67, 71, 85, 87, 112, 123, 125, 136, 147, 151, 154, 157, 162, 185, 187, 193, 199, 200, 211, 212, 222, 224, 229, 244, 247, 254, 269, 284, 289, 293, 312, 326, 326, 333, 352, 356, 379, 405, 407, 424, 435, 460, 467, 475, 494, 571, 584, 596, 599, 644, 679, 689, 731, 767], "q = (1/2, 1/2, 0)": [77, 86, 102, 108, 115, 126, 127, 136, 144, 146, 157, 161, 172, 180, 183, 196, 206, 212, 219, 222, 232, 246, 246, 255, 263, 272, 283, 296, 301, 306, 311, 319, 322, 333, 346, 355, 360, 369, 399, 423, 435, 453, 470, 479, 529, 536, 582, 582, 642, 645, 692, 692, 760, 762], "q = (1/2, 1/2, 1/2)": [84, 90, 102, 107, 116, 122, 128, 130, 132, 144, 154, 159, 162, 179, 187, 192, 206, 213, 224, 225, 235, 241, 252, 258, 271, 274, 282, 294, 300, 302, 318, 328, 332, 341, 345, 345, 366, 378, 400, 425, 443, 463, 473, 485, 569, 575, 584, 590, 630, 652, 688, 692, 713, 723]}, "dispersion_cm-1": {"(ζ, 0, 0)": {"ζ = 0": [0, 0, 0, 116, 118, 130, 136, 138, 149, 161, 161, 168, 170, 171, 180, 180, 187, 206, 209, 218, 221, 234, 243, 258, 259, 267, 272, 275, 283, 287, 290, 293, 341, 347, 352, 357, 380, 403, 406, 423, 437, 456, 466, 478, 489, 576, 582, 598, 598, 634, 679, 691, 725, 770], "ζ = 1/2*": [39, 40, 66, 104, 110, 121, 135, 146, 147, 151, 156, 160, 169, 177, 185, 190, 193, 202, 211, 217, 221, 231, 235, 247, 253, 256, 272, 282, 286, 290, 298, 310, 336, 342, 352, 356, 379, 404, 407, 423, 436, 458, 466, 476, 492, 573, 583, 596, 599, 639, 679, 690, 728, 768], "ζ = 1": [67, 71, 85, 87, 112, 123, 125, 136, 147, 151, 154, 157, 162, 185, 187, 193, 199, 200, 211, 212, 222, 224, 229, 244, 247, 254, 269, 284, 289, 293, 312, 326, 326, 333, 352, 356, 379, 405, 407, 424, 435, 460, 467, 475, 494, 571, 584, 596, 599, 644, 679, 689, 731, 767]}, "(0, ζ, 0)": {"ζ = 0": [0, 0, 0, 118, 120, 132, 136, 138, 150, 155, 162, 168, 169, 171, 180, 180, 186, 205, 215, 221, 224, 229, 247, 247, 267, 272, 273, 279, 286, 287, 289, 297, 340, 341, 348, 357, 373, 396, 406, 407, 438, 439, 464, 478, 482, 576, 596, 598, 633, 663, 678, 691, 720, 770], "ζ = 1/2*": [76, 86, 101, 112, 117, 123, 130, 130, 138, 147, 161, 164, 174, 174, 192, 193, 203, 215, 216, 221, 232, 247, 247, 256, 262, 271, 279, 299, 300, 307, 314, 317, 326, 333, 341, 351, 361, 375, 396, 428, 430, 454, 469, 479, 529, 536, 579, 585, 636, 651, 691, 693, 758, 763], "ζ = 1": [67, 71, 85, 87, 112, 123, 125, 136, 147, 151, 154, 157, 162, 185, 187, 193, 199, 200, 211, 212, 222, 224, 229, 244, 247, 254, 269, 284, 289, 293, 312, 326, 326, 333, 352, 356, 379, 405, 407, 424, 435, 460, 467, 475, 494, 571, 584, 596, 599, 644, 679, 689, 731, 767]}, "(0, 0, ζ)": {"ζ = 0": [0, 0, 0, 116, 118, 130, 136, 138, 149, 156, 161, 168, 170, 174, 180, 180, 186, 206, 206, 215, 221, 234, 243, 247, 258, 268, 272, 275, 283, 288, 293, 305, 341, 344, 349, 352, 380, 406, 406, 417, 423, 448, 464, 478, 485, 582, 586, 598, 634, 658, 679, 690, 729, 770], "ζ = 1/4*": [54, 57, 90, 92, 113, 125, 132, 143, 150, 152, 165, 169, 173, 176, 180, 187, 192, 199, 210, 215, 225, 229, 234, 247, 262, 267, 272, 279, 281, 298, 304, 312, 336, 347, 348, 365, 375, 381, 384, 419, 425, 454, 479, 486, 490, 567, 589, 599, 637, 656, 672, 696, 744, 772], "ζ = 1/2": [60, 82, 99, 100, 106, 118, 126, 138, 144, 153, 163, 170, 177, 178, 189, 194, 195, 206, 208, 216, 217, 230, 246, 253, 268, 278, 278, 281, 297, 300, 308, 310, 315, 339, 342, 355, 355, 379, 397, 408, 428, 465, 476, 492, 520, 537, 592, 599, 641, 651, 672, 699, 764, 767]}}, "density_of_states": {"bin_width_cm-1": 40, "percent_of_modes": [0, 2, 7, 10, 11, 10, 10, 8, 8, 6, 4, 4, 3, 1, 5, 2, 3, 3, 3, 1]}, "mean_frequency_cm-1": 324, "mean_frequency_by_element_cm-1": {"Sr": 147, "Ca": 215, "Mn": 280, "Ga": 250, "O": 405}, "debye_temperature_of_the_mean_frequency_K": 622, "widest_gap_cm-1": 14, "branch_groups": [{"branches": 50, "range_cm-1": [0, 663], "kinetic_energy_percent": {"O": 53, "Ca": 12, "Sr": 12, "Ga": 12, "Mn": 12}}, {"branches": 2, "range_cm-1": [671, 699], "kinetic_energy_percent": {"O": 96}}, {"branches": 2, "range_cm-1": [713, 772], "kinetic_energy_percent": {"O": 91}}], "zero_point_energy_meV_per_atom": 60.3, "vibrational_free_energy_meV_per_atom": {"50 K": 60, "100 K": 59, "200 K": 49, "298 K": 31, "600 K": -61, "1000 K": -239}, "vibrational_entropy_J_per_K_mol_atoms": {"50 K": 1.1, "100 K": 5.0, "200 K": 13.7, "298 K": 21.0, "600 K": 36.3, "1000 K": 48.5}, "isochoric_heat_capacity_J_per_K_mol_atoms": {"50 K": 2.9, "100 K": 8.8, "200 K": 16.3, "298 K": 19.9, "600 K": 23.4, "1000 K": 24.4}, "isochoric_specific_heat_at_298_K_J_per_g_K": 0.539, "mean_on_site_force_constant_N_per_m": {"Sr": 134, "Ca": 125, "Mn": 313, "Ga": 365, "O": 186}, "rms_displacement_along_one_axis_at_298_K_Å": {"Sr": 0.079, "Ca": 0.082, "Mn": 0.069, "Ga": 0.07, "O": 0.087}, "rms_displacement_along_one_axis_at_0_K_Å": {"Sr": 0.039, "Ca": 0.048, "Mn": 0.038, "Ga": 0.037, "O": 0.058}, "rms_displacement_by_axis_at_298_K_Å": {"Sr": {"a": 0.076, "b": 0.081, "c": 0.083}, "Ca": {"a": 0.075, "b": 0.088, "c": 0.082}, "Mn": {"a": 0.089, "b": 0.054, "c": 0.054}, "Ga": {"a": 0.064, "b": 0.073, "c": 0.073}, "O": {"a": 0.087, "b": 0.088, "c": 0.087}}}, "ground_state": {"method": "r²SCAN+U", "program": "dft", "energy_above_hull_meV_per_atom": 1, "magnetic_order": "ferrimagnetic"}, "notes_on_the_results": {"notes": ["The optical frequencies at Γ are without the shift of the longitudinal modes, which takes none above the highest.", "The zone's boundary is listed only where a wave doubles the cell. The softest mode there has 49% of its kinetic energy on Sr, 20% on O and 14% on Mn.", "The remaining notes are on the crystal's structure and ground state.", "Its opposed Mn moments are equal, as in an antiferromagnet, and it counts as ferrimagnetic only because no symmetry relates their sites.", "Against the structure on which the magnetic orders were first compared, the lowest one's relaxation strains the crystal by up to 2.4% and shifts atoms by up to 0.05 Å."]}, "run_times": {"this_property": ["r²SCAN+U single point, 248 runs (spin-polarised): from 15 s (18 atoms, 120 k-points) to 3.1 min (36 atoms, 60 k-points) on 16 vCPUs, summing to 4.4 h.", "PBEsol+U single point, 4 runs (18 atoms, spin-polarised): from 8 s (24 k-points, light settings) to 47 s (36 k-points) on 4 vCPUs, summing to 92 s.", "PBEsol+U single point (18 atoms, 200 k-points, spin-polarised): 14 s on 16 vCPUs (AMD EPYC).", "PBEsol+U search for the lowest filling of the orbitals, 2 runs (18 atoms, 15 k-points, spin-polarised, light settings): 8 to 24 s each on 4 vCPUs.", "PBEsol+U relaxation (18 atoms, 36 k-points, spin-polarised, 5 steps): 9 s on 16 vCPUs (AMD EPYC).", "PBEsol+U single point with band energies, 3 runs (18 atoms, 200 k-points, spin-polarised): from 16 s (bands at 11 k-points) to 46 s (bands at 106 k-points) on 16 vCPUs (AMD EPYC), summing to 82 s.", "PBEsol+U DFPT permittivity and Born charges with their ground state (18 atoms, 96 k-points, further k-points of its own for the field's response, spin-polarised): 81 s on 16 vCPUs (AMD EPYC).", "phonopy, phonon spectrum and thermal properties from given force constants (18 atoms): 19 s on 4 vCPUs (Intel Xeon).", "phonopy, phonon density of states from given force constants (18 atoms): 9 s on 4 vCPUs (Intel Xeon).", "phonopy, phonon dispersion from given force constants (18 atoms): 1 s on 4 vCPUs (Intel Xeon).", "Together these used 71 vCPU-hours."]}}